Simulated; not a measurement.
{"material": "amorphous Mg₀.₆Al₀.₄O₁.₂ on GaN", "family": "amorphous insulators on GaN and silicon carbide", "design": {"channel": "GaN", "host": "Mg", "guest": "Al", "share": 0.4, "nitrogen": 0}, "what": "band alignment of amorphous Mg₀.₆Al₀.₄O₁.₂ on GaN(0001)", "method": "The line-up is the mean of 10 stacks in r²SCAN, and the insulator's edges are the median of 6 vibrating cells in dielectric-dependent PBE0. All were quenched with the learned potential PET-MAD. The channel's edges are HSE06's, with spin–orbit coupling. The code is our DFT code, but for the channel's lattice and spin–orbit shift and the permittivity, which are VASP's. The interfaces are abrupt, with no interlayer. A stack has a gap if r²SCAN gives it over 0.3 eV at its one k-point. The others are averaged in, and the barriers are unsound if they are the majority. The optical permittivity is from r²SCAN in VASP.", "check_against_measurements": {"summary": "Barriers for holes were compared with 18 photoemission values from three groups, mostly of simple oxides on GaN. A change of insulator within one group's values was 0.63 eV off, against 1.03 eV for predicting no change, but among the metal oxides alone it was hardly better than predicting no change. Barriers for electrons failed the same check (1.6 eV off, no better than no change), and oxynitrides, the interface's own dipole and the other properties are unchecked.", "properties": {"barrier for holes": {"bar": "missed, with an error in a change of 0.63 eV, where 0.5 was allowed and predicting no change gives 1.03", "least_change_taken_as_resolved": "0.65 eV"}}, "failed": {"barrier for electrons": "an error in a change of 1.63 eV, against a bar of 0.50 and 1.60 for predicting no change"}}, "known_limit": "Against 12 measured cases on GaN and SiC, ten of this method's conduction edges were within about 0.8 eV, as often high as low. MgO's was about 3 eV too low, and that of an oxide of Al and Ti 1.5 eV too high. So a change in the barrier for electrons between insulators was no better than predicting none.", "caveats": ["By our own rule, a cell is partly crystallised if its cations' strongest Bragg peak is over half a perfect crystal's. Glassy ones have 0.15 to 0.4 of it, and some lie between.", "The hybrid's gaps of these glasses can miss those of real films by about 2 eV either way. Silica's is 9.9 eV against a measured 8.9 (Afanas'ev and Stesmans, 2000), and MgO's barriers on GaN are 2.3 eV for holes and 0.1 for electrons, against a measured 1.2 and 2.8 (Supardan and colleagues, 2019)."], "why_null": "On GaN, this method put the conduction edge about 3 eV too low for MgO, and 1.5 eV too high for an oxide of Al and Ti, so it gives no barrier for electrons for insulators like those.", "against_photoemission": "This very pair wasn't compared. In the check's MgO on GaN, the insulator's conduction edge over the channel's valence edge is 2.91 eV below one group's measured value, and the barrier for holes is 1.12 eV above one group's measured value. This design may miss by another amount.", "percent_of_stacks_with_a_gap": 100.0, "channel_gap_ev": 3.154, "values": {"electron_barrier_ev": null, "hole_barrier_ev": 1.865, "insulator_gap_ev": 6.398, "density_g_cm3": 2.823, "optical_permittivity": 2.707}, "standard_errors_of_sampling": {"electron_barrier_ev": null, "hole_barrier_ev": 0.132, "insulator_gap_ev": 0.098, "density_g_cm3": 0.026, "optical_permittivity": 0.017}, "partly_crystallised_but_counted_with_the_rest": {"stacks": "1 of 10", "cells_of_the_glass": "0 of 6"}, "definitions": "The barrier for holes is the channel's valence edge less the insulator's, and that for electrons is the insulator's conduction edge less the channel's. By our own rule, the glass's valence edge passes over one filled level for every 20 anions, which in oxides usually puts it 0.2 to 0.7 eV under the highest, and with nitrogen can put it further. Its conduction edge passes over up to as many empty levels that are spread over fewer than ten atoms.", "run_times": ["r²SCAN and HSE06 on the channel's crystal in our DFT code (4 atoms): 11 s on 16 vCPUs (Intel Xeon).", "melt, quench and vibrations of the glass with PET-MAD, 6 runs (132 atoms): 1,480 to 3,333 s each on 4 vCPUs (AMD EPYC, Intel Xeon).", "r²SCAN relaxation of the glass in our DFT code, 6 runs (132 atoms): 103 to 296 s each on 16 vCPUs (AMD EPYC).", "levels of the glass in our DFT code, once with HSE06 and twice with dielectric-dependent PBE0, 6 runs (132 atoms): 271 to 443 s each on 16 vCPUs (AMD EPYC).", "melt and quench of the insulator on the channel with PET-MAD, 10 runs (309 atoms): 927 to 2,450 s each on 16 vCPUs (AMD EPYC, Intel Xeon).", "r²SCAN relaxation of the stack in our DFT code, 10 runs (399 atoms): 358 to 1,023 s each on 16 vCPUs (AMD EPYC, Intel Xeon)."]}